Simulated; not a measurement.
{"formula": "Y2MnRh4P3", "space_group": "P-4m2", "property": "Bader charges", "method": {"name": "r²SCAN, with Bader's analysis of the density", "program": "our DFT code", "known_error": "In our tests on over 100 crystals, our DFT code's and VASP's mean charges of an element differed by 0.01 e in the median, and by about 0.3 e at most, in perchlorates, where our DFT code's match a calculation with all the electrons."}, "notes": ["Sites are numbered by element in the order of the structure's list, and are given only where an element's atoms differ by 0.05 e or more.", "A Bader charge is not an oxidation state: in a salt it's usually smaller, and in an alloy it also counts how the atoms share the space.", "Our own script averages the atoms' charges, and gives any maximum of the density on a bond between two like atoms of a non-metal or metalloid to those atoms.", "Electrons between the atoms, as in an electride, count as an atom's unless the density has a maximum there.", "The remaining notes are on the crystal's structure and ground state.", "r²SCAN can give a metal moments that are too large, or that the real one lacks, and can choose the wrong order."], "values": {"mean_charges_e": {"Y": 1.79, "Mn": 0.68, "Rh": -0.65, "P": -0.55}, "charges_of_unlike_sites_e": {"Rh1": -0.36, "Rh2": -0.36, "Rh3": -0.94, "P1": -0.62, "P2": -0.52}, "mean_basin_volumes_Å3": {"Y": 14.4, "Mn": 11.5, "Rh": 17.9, "P": 16.2}}, "structure": {"cell": {"a": 4.013, "c": 9.968}, "sites": [["Y", "2g", 0, 0.5, 0.2542], ["Mn", "1a", 0, 0, 0], ["Rh", "1c", 0.5, 0.5, 0.5], ["Rh", "1d", 0, 0, 0.5], ["Rh", "2g", 0, 0.5, 0.8655], ["P", "1b", 0.5, 0.5, 0], ["P", "2g", 0, 0.5, 0.6373]], "relaxed_in": "r²SCAN", "starting_structure": "a calculated one from the Alexandria database"}, "ground_state": {"method": "r²SCAN", "program": "our DFT code", "energy_above_hull_meV_per_atom": 44, "magnetic_order": "antiferromagnetic"}, "run_times": {"this_property": ["Our DFT code, r²SCAN single point with Bader charges (20 atoms, 294 k-points, spin-polarised): 90 s on 16 vCPUs (AMD EPYC)."]}}